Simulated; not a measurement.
{"formula": "Rb2KCeBr6", "space_group": "P2_1/c", "property": "Bader charges", "method": {"name": "r²SCAN+U (U = 1 eV on Ce), with Bader's analysis of the density", "program": "our DFT code", "known_error": "In our tests on over 100 crystals, our DFT code's and VASP's mean charges of an element differed by 0.01 e in the median, and by about 0.3 e at most, in perchlorates, where our DFT code's match a calculation with all the electrons."}, "notes": ["A Bader charge is not an oxidation state: in a salt it's usually smaller, and in an alloy it also counts how the atoms share the space.", "Our own script averages the atoms' charges, and gives any maximum of the density on a bond between two like atoms of a non-metal or metalloid to those atoms.", "The remaining notes are on the crystal's structure and ground state.", "In our tests on UO₂, CeO₂ and CeF₃, the gap in r²SCAN+U was about 1 to 3 eV too narrow (against the measured gaps in Chen and Kaltsoyannis, J. Phys. Chem. C 126, 11426, 2022; Lukens et al., Chemical Science, 2023; and Itoh et al., Journal of Luminescence, 2009).", "r²SCAN+U can choose the wrong magnetic order, or give one to a crystal that really has none."], "caution": "The crystal's structure or ground state is in some doubt; see the notes after the results.", "values": {"mean_charges_e": {"Rb": 0.87, "K": 0.85, "Ce": 2.0, "Br": -0.76}, "mean_basin_volumes_Å3": {"Rb": 30.8, "K": 22.0, "Ce": 21.0, "Br": 46.6}}, "structure": {"cell": {"a": 7.984, "b": 8.6, "c": 13.887, "beta": 123.78}, "sites": [["Rb", "4e", 0.2157, 0.0808, 0.7468], ["K", "2a", 0, 0, 0], ["Ce", "2d", 0.5, 0, 0.5], ["Br", "4e", 0.1482, 0.1811, 0.4456], ["Br", "4e", 0.2614, 0.7137, 0.4346], ["Br", "4e", 0.3833, 0.0437, 0.2622]], "relaxed_in": "r²SCAN+U (U = 1 eV on Ce)", "starting_structure": "a calculated one from the Alexandria database"}, "ground_state": {"method": "r²SCAN+U", "program": "our DFT code", "energy_above_hull_meV_per_atom": 16, "magnetic_order": "ferromagnetic", "kind_of_order_is_decided_in_this_method": false}, "notes_on_the_results": {"notes": ["The basins leave out 3% of the cell, where the density is under 0.001 electrons per bohr³.", "The remaining notes are on the crystal's structure and ground state.", "The magnetic order is undecided, since the lowest states are too close to rank with confidence. The spins lie 8.0 Å or more apart and hardly couple, so they would be paramagnetic at all but the lowest temperatures."]}, "run_times": {"this_property": ["Our DFT code, r²SCAN+U single point with Bader charges (20 atoms, 60 k-points, spin-polarised): 42 s on 16 vCPUs (Intel Xeon)."]}}